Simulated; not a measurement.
{"title": "Co-reactant's ligand exchange, on α-cristobalite SiO₂(101) with 4.9 single silanols per nm²: first TiCp(NMe₂)₃ binds at O–H and loses NMe₂ as HNMe₂; and in this step NH₃ replaces the grafted group's NMe₂ with NH₂, releasing HNMe₂", "sort": "co-reactant's ligand exchange", "process": "Steps of this sort occur in a co-reactant's half-cycle of atomic layer deposition. These molecules and this surface are one of many combinations that were calculated for comparison, and need not be a working process.", "equation": "O–Ti(C₅H₅)(NMe₂)₂* + NH₃ → O–Ti(C₅H₅)(NH₂)(NMe₂)* + HNMe₂", "notation": "A star marks what is bound to the surface. The atoms before a grafted atom count the surface's hydrogens that its ligands have taken, and it may be bonded to more. Cp is cyclopentadienyl and NMe₂ is dimethylamido.", "surface": "α-cristobalite SiO₂(101) with 4.9 single silanols per nm², carrying the product of O–H* + TiCp(NMe₂)₃ → O–Ti(C₅H₅)(NMe₂)₂* + HNMe₂. Its Ti atom is bonded to one O of the face's own", "molecules": ["TiCp(NMe₂)₃, (cyclopentadienyl)tris(dimethylamido)titanium", "NH₃, ammonia", "HNMe₂, dimethylamine"], "series": [{"series": "on several surfaces: first TiCp(NMe₂)₃ binds at X–H and loses NMe₂ as HNMe₂; and in this step NH₃ replaces the grafted group's NMe₂ with NH₂, releasing HNMe₂", "what_changes": "the surface", "here": "α-cristobalite SiO₂(101) with 4.9 single silanols per nm²"}, {"series": "on α-cristobalite SiO₂(101) with 4.9 single silanols per nm²: first M(C₅H₅)(NMe₂)₃ binds at O–H and loses NMe₂ as HNMe₂; and in this step NH₃ replaces the grafted group's NMe₂ with NH₂, releasing HNMe₂", "what_changes": "the central atom M", "here": "Ti"}, {"series": "on α-cristobalite SiO₂(101) with 4.9 single silanols per nm²: first a precursor of Ti binds at O–H and loses NMe₂ as HNMe₂; and in this step NH₃ replaces the grafted group's NMe₂ with NH₂, releasing HNMe₂", "what_changes": "the rest of the precursor", "here": "TiCp(NMe₂)₃"}, {"series": "on α-cristobalite SiO₂(101) with 4.9 single silanols per nm²: first TiCp(NMe₂)₃ binds at O–H and loses NMe₂ as HNMe₂; and in this step HY replaces the grafted group's NMe₂ with Y, releasing HNMe₂", "what_changes": "the molecule HY", "here": "NH₃"}], "method": {"slab": "The slab was cut from the bulk crystal, with two sheets of tetrahedra. Its lowest layers are held at the bulk's places, and their cut bonds are capped with H. Its top was annealed with the learned potential PET-MAD-S 1.6, and r²SCAN+rVV10 then chose among several forms. The cell has r²SCAN+rVV10's own lattice constants. For this record DFT relaxed all but the 40 held atoms of the slab's 140 (TiSi₃₂C₉H₃₂N₂O₆₄), in a periodic cell of 12.86 by 12.86 Å at 99° (1.63 nm²) that is 27.5 Å high. Any DFT that went into making the slab beforehand, as for its lattice constants, was done in our DFT code, another plane-wave PAW code.", "dft": "Plane-wave PAW DFT in VASP 6.6.1, with a cutoff of 500 eV, the Γ point alone, Gaussian smearing of 0.01 eV and a dipole correction. Each gas is one molecule in a box, at the same cutoff. The PAW datasets are VASP's C_GW_new, H_GW, N_GW_new, O_GW_new, Si and Ti_sv_GW, whose projectors are applied in real space on slabs. Structures were converged on r²SCAN+rVV10's own forces, to 0.03 eV/Å unless a doubt says otherwise, by our optimiser, in which a learned potential only chooses the next point. Each energy is then a single point from a fresh start, with its total moment held at a whole number. Where a closed shell on a slab had orbitals that polarise easily, or a narrow gap, a start with opposed moments was tried too, and a triplet if that won, if the gap was narrow or, in r²SCAN+rVV10, if one atom had filled and empty levels close together. A molecule with a small gap was tried at other total moments. Other methods began from r²SCAN+rVV10's moments, and on a slab kept an open shell's total. The lowest state is given, and that search can miss a lower one. The values in HSE06-D3(BJ), rev-vdW-DF2 and RPBE are such single points on r²SCAN+rVV10's structures, and not those methods' own minima or saddles. RPBE has no dispersion term, so can put a state that dispersion binds, as it does a large adsorbed molecule, far too high. Short launches in RPBE start each run, seed its spins, and print the charges of r²SCAN+rVV10's orbitals, which they then hold still. Their energies and forces, of which VASP can warn, aren't used.", "search": "Paths were searched with the potential PET-MAD (PET-MAD-S 1.6, learned from r²SCAN without spin), with D3(BJ) added. From 6 choices of reacting atoms it relaxed 224 poses with the bonds half made, tried to climb from 32 of them to saddles, and drove the bonds from 20 other starts, and found 23 paths, repeats included. The choices were of these sorts: at the grafted Ti, with the molecule's hydrogen going straight to the NMe₂; at the grafted Ti, with the molecule's proton passed on by an OH bonded to one Si. A second learned potential made 148 further searches for saddles and relaxed 200 poses of the adsorbed gas. 6 of the lowest paths were then tried in DFT. The record gives one that runs downhill from the gas if there is one, and otherwise the lowest, preferring those without side reactions. Each saddle has a negative curvature in DFT, and was followed down on both sides. A lower path, or another reaction altogether, may exist. Any barrier between the gas and the path's start wasn't searched for in DFT.", "clusters": "A value “on a cluster” is the slab's in HSE06-D3(BJ), plus the named method's less HSE06-D3(BJ)'s on C7H21N3O2SiTi, which is cut from each structure around the reacting atoms, with H on its 6 cut bonds. A gas is its own cluster. Those runs are PySCF's, all-electron and scalar-relativistic (X2C), with density fitting and no counterpoise correction. The functionals are in x2c-TZVPPall with added diffuse functions, and the VV10 and rVV10 terms are evaluated on densities that were converged without them. Whatever the cluster leaves out, such as most of a molecule's binding by dispersion, stays the hybrid's. As a test of the cut, the change from r²SCAN+rVV10 to HSE06-D3(BJ) in the barrier differs by 0.04 eV between cluster and slab, or 4% of that value. In six other cases, ωB97M-V's values on a cluster lay a mean 0.07 eV (6%) from its values on the whole slab in our DFT code, mostly binding more, and 0.19 eV (25%) for one adsorption.", "zero_point_terms": "They are harmonic, from the vibrations of 17 atoms at and around the reacting bonds, with all the others held. Each is for r²SCAN+rVV10's own states, and needn't suit a method whose value is between others. DFT's are from central differences of 0.03 Å, which soften the turning of an X–H, so that a free H₂'s or HF's reads up to about 200i cm⁻¹. "}, "known_errors": ["This sort of step missed our check against measurements. Against 4 measured apparent activation energies, of silanes with silica's OH and of water with Al–CH₃, with zero-point terms added, r²SCAN+rVV10 was off by 0.27 eV on average (31% of their mean size), and too low in 2. On the same structures the error was 0.26 eV (30%) in HSE06-D3(BJ), 0.28 eV (33%) in rev-vdW-DF2, 0.48 eV (56%) in RPBE. Of 5 differences over 0.3 eV between those cases, r²SCAN+rVV10 had the right sign in 3, and was off by 0.45 eV (55%) on average. One reference was measured in supercritical CO₂, and one is our slope through two measured rates. No barrier of a metal precursor, or on a nitride, was checked. As a rough test of energies, one molecule's ligand exchanges in r²SCAN+rVV10 released this share of a whole cycle's measured heat, which includes the film's condensation: 72% for Al₂O₃. These checks, and any counts of repeated searches, are from calculations in our DFT code, another code. On our DFT code's structures for 81 cases, VASP's barriers and energies differed from that code's by a mean 0.016 eV in r²SCAN+rVV10 (1.4% of their mean size), by 0.009 eV or less in HSE06-D3(BJ) and RPBE (under 1%), and by 0.031 eV in rev-vdW-DF2 (3%). In the 38 quickest of 64 cases that were repeated whole, r²SCAN+rVV10's values differed by a median 0.013 eV (1%). But three of those searches ended with another path or site, and had values up to fourfold, or 1.5 eV, apart.", "In 97 random steps of this kind, searched with one potential, a second search with twice the tries found a path more than 0.1 eV lower, or one with no barrier, in 16, where barriers averaged 0.9 eV. Three slower ones hadn't ended, and neither search can find a mechanism that wasn't among its routes.", "In our DFT code, a finer k-mesh moved barriers and reaction energies by under 0.01 eV on average (under 1%), and by 0.17 eV at most.", "Energies are electronic ones, extrapolated to no smearing, with no zero-point, thermal or entropy terms and no spin–orbit coupling. They hold for this slab and coverage, and the slab's size wasn't varied for this case."], "doubts": ["Some of these results are doubtful; see the notes after them."], "reacting_bonds": {"site_and_mechanism": "at the grafted Ti, with the molecule's proton passed on by an OH bonded to one Si", "bonds_to_form": ["Ti112–N141", "H142–O106", "H109–N124"], "bonds_to_break": ["N141–H142", "O106–H109"], "bonds_free_to_break_or_stay": ["Ti112–N124"]}, "outcome": "Two saddles were found on the path. The path's largest rise is from the adsorbed complex to the products apart.", "values": [{"quantity": "barrier", "definition": "The energy of saddle 1 less that of the adsorbed complex. It's the path's largest rise from a minimum to a later saddle. The path itself starts 0.75 eV above the latter, and no barrier between those two was calculated.", "eV": {"r²SCAN+rVV10": 0.89, "HSE06-D3(BJ)": 1.09, "rev-vdW-DF2": 0.93, "RPBE": 1.41, "ωB97M-V on a cluster": 1.06}, "agreement": "The slab's 3 methods with dispersion span 0.20 eV, or 22% of r²SCAN+rVV10's value.", "zero_point_term_to_add_eV": {"r²SCAN+rVV10": -0.02}}, {"quantity": "saddle's energy from the gas", "definition": "The energy of saddle 1 less that of the reactants apart. It's negative where the saddle lies below the gas's level.", "eV": {"r²SCAN+rVV10": 0.13, "HSE06-D3(BJ)": 0.34, "rev-vdW-DF2": 0.21, "RPBE": 1.07, "ωB97M-V on a cluster": 0.31}, "agreement": "The slab's 3 methods with dispersion agree on the sign, and span 0.21 eV, or 162% of r²SCAN+rVV10's value. RPBE, without dispersion, has the same sign as r²SCAN+rVV10.", "zero_point_term_to_add_eV": {"r²SCAN+rVV10": 0.08}}, {"quantity": "reverse barrier", "definition": "The energy of saddle 1 less that of intermediate 1. It's the largest such rise on the way back from the path's end. In RPBE, another of the path's saddles or minima gives a larger value, which is the one given.", "eV": {"r²SCAN+rVV10": 0.34, "HSE06-D3(BJ)": 0.38, "rev-vdW-DF2": 0.34, "RPBE": 0.57, "ωB97M-V on a cluster": 0.45}, "agreement": "The slab's 3 methods with dispersion span 0.04 eV, or 12% of r²SCAN+rVV10's value.", "zero_point_term_to_add_eV": {"r²SCAN+rVV10": -0.15}}, {"quantity": "largest rise", "definition": "Each method's own largest rise from one state to a later one, between the reactants and the products, among the states that it calculated. In r²SCAN+rVV10 it's from the adsorbed complex to the products apart.", "eV": {"r²SCAN+rVV10": 0.99, "HSE06-D3(BJ)": 1.09, "rev-vdW-DF2": 0.96, "RPBE": 1.41, "ωB97M-V on a cluster": 1.06}, "agreement": "The slab's 3 methods with dispersion span 0.13 eV, or 13% of r²SCAN+rVV10's value.", "zero_point_term_to_add_eV": {"r²SCAN+rVV10": -0.08}}, {"quantity": "adsorption energy", "definition": "The energy of the adsorbed complex less that of the reactants apart. It's negative where the gas binds, before it reacts. Only places near the reacting sites were searched.", "eV": {"r²SCAN+rVV10": -0.76, "HSE06-D3(BJ)": -0.75, "rev-vdW-DF2": -0.72, "RPBE": -0.34, "ωB97M-V on a cluster": -0.74}, "agreement": "The slab's 3 methods with dispersion agree on the sign, and span 0.04 eV, or 5% of r²SCAN+rVV10's value. RPBE, without dispersion, has the same sign as r²SCAN+rVV10.", "zero_point_term_to_add_eV": {"r²SCAN+rVV10": 0.1}}, {"quantity": "reaction energy", "definition": "The energy of the products apart less that of the reactants apart. It's negative where the step releases energy. The surface after was relaxed from this path's end, and may not be in its lowest form.", "eV": {"r²SCAN+rVV10": 0.23, "HSE06-D3(BJ)": 0.17, "rev-vdW-DF2": 0.23, "RPBE": -0.18, "ωB97M-V on a cluster": 0.15}, "agreement": "The slab's 3 methods with dispersion agree on the sign, and span 0.06 eV, or 26% of r²SCAN+rVV10's value. RPBE, without dispersion, has the opposite sign to r²SCAN+rVV10.", "zero_point_term_to_add_eV": {"r²SCAN+rVV10": 0.03}}, {"quantity": "reaction energy to the lowest product found", "definition": "The same equation's energy, to the lowest product of a separate search over sites and conformers, which a learned potential proposed and DFT relaxed. No path to that product was calculated. This case's series take this value. Its route or site, before it relaxed: at the grafted Ti, with the molecule's hydrogen going straight to the NMe₂. In it Ti112 is bonded to O98, N133, N141, C116, C115, C114, C117 and C113; N141 is bonded to H144, H143 and Ti112.", "eV": {"r²SCAN+rVV10": -0.06, "HSE06-D3(BJ)": -0.11, "rev-vdW-DF2": -0.05, "RPBE": -0.46}, "agreement": "The slab's 3 methods with dispersion agree on the sign, and span 0.06 eV. RPBE, without dispersion, has the same sign as r²SCAN+rVV10."}, {"quantity": "reaction energy before anything leaves", "definition": "The energy of the path's end less that of the reactants apart.", "eV": {"r²SCAN+rVV10": -0.12, "HSE06-D3(BJ)": -0.03, "rev-vdW-DF2": -0.01, "RPBE": 0.5, "ωB97M-V on a cluster": -0.11}, "agreement": "The slab's 3 methods with dispersion agree on the sign, and span 0.11 eV, or 92% of r²SCAN+rVV10's value. RPBE, without dispersion, has the opposite sign to r²SCAN+rVV10.", "zero_point_term_to_add_eV": {"r²SCAN+rVV10": 0.17}}, {"quantity": "desorption energy of what leaves", "definition": "The energy of the products apart less that of the path's end. It includes the surface's relaxation afterwards, and no barrier to it was searched for.", "eV": {"r²SCAN+rVV10": 0.35, "HSE06-D3(BJ)": 0.2, "rev-vdW-DF2": 0.25, "RPBE": -0.68, "ωB97M-V on a cluster": 0.26}, "agreement": "The slab's 3 methods with dispersion agree on the sign, and span 0.15 eV, or 43% of r²SCAN+rVV10's value. RPBE, without dispersion, has the opposite sign to r²SCAN+rVV10.", "zero_point_term_to_add_eV": {"r²SCAN+rVV10": -0.14}}], "rate_constants": {"about": "log₁₀ of rates in s⁻¹ over one saddle at one site, by harmonic transition-state theory. Each takes its method's energies, and r²SCAN+rVV10's quantum vibrations of the atoms that the zero-point terms cover, with those under 50 cm⁻¹ raised to that. The spread is that of the methods with dispersion. It isn't the whole error, since tunnelling, other paths, anharmonic motion and the other atoms' entropy are left out. None is given where a barrier is too low for the theory, or from a molecule that the method binds by under 3kT. They haven't been checked against measurements, and aren't rates of growth or etching.", "tables": [{"of": "From the gas over saddle 1. It's for a free site and an ideal gas at 1 Torr, and holds while adsorbed molecules mostly desorb again. None is given where they would mostly fill the site.", "rates": [{"celsius": 100, "log10_per_second": {"r²SCAN+rVV10": -1.3, "HSE06-D3(BJ)": -4.1, "rev-vdW-DF2": -2.3, "RPBE": -13.9, "ωB97M-V on a cluster": -3.7}, "spread_in_decades": 2.8}, {"celsius": 200, "log10_per_second": {"r²SCAN+rVV10": -0.8, "HSE06-D3(BJ)": -3.0, "rev-vdW-DF2": -1.6, "RPBE": -10.7, "ωB97M-V on a cluster": -2.7}, "spread_in_decades": 2.2}, {"celsius": 300, "log10_per_second": {"r²SCAN+rVV10": -0.4, "HSE06-D3(BJ)": -2.3, "rev-vdW-DF2": -1.1, "RPBE": -8.6, "ωB97M-V on a cluster": -2.0}, "spread_in_decades": 1.9}, {"celsius": 400, "log10_per_second": {"r²SCAN+rVV10": -0.1, "HSE06-D3(BJ)": -1.7, "rev-vdW-DF2": -0.7, "RPBE": -7.1, "ωB97M-V on a cluster": -1.5}, "spread_in_decades": 1.6}]}, {"of": "From the adsorbed complex over saddle 1. The molecule can desorb instead, so this doesn't rank gases by how readily they react.", "rates": [{"celsius": 100, "log10_per_second": {"r²SCAN+rVV10": -0.2, "HSE06-D3(BJ)": -2.9, "rev-vdW-DF2": -0.7, "RPBE": -7.2, "ωB97M-V on a cluster": -2.4}, "spread_in_decades": 2.7}, {"celsius": 200, "log10_per_second": {"r²SCAN+rVV10": 2.2, "HSE06-D3(BJ)": 0.1, "rev-vdW-DF2": 1.8, "RPBE": -3.3, "ωB97M-V on a cluster": 0.4}, "spread_in_decades": 2.1}, {"celsius": 300, "log10_per_second": {"r²SCAN+rVV10": 3.8, "HSE06-D3(BJ)": 2.0, "rev-vdW-DF2": 3.4, "RPBE": -0.8, "ωB97M-V on a cluster": 2.3}, "spread_in_decades": 1.8}, {"celsius": 400, "log10_per_second": {"r²SCAN+rVV10": 4.9, "HSE06-D3(BJ)": 3.4, "rev-vdW-DF2": 4.6, "RPBE": 1.0, "ωB97M-V on a cluster": 3.6}, "spread_in_decades": 1.5}]}, {"of": "Backwards from intermediate 1 over saddle 1. The molecule can desorb instead, so this doesn't rank gases by how readily they react. In RPBE another saddle or minimum gives a larger rise, so there the step is probably slower.", "rates": [{"celsius": 100, "log10_per_second": {"r²SCAN+rVV10": 9.9, "HSE06-D3(BJ)": null, "rev-vdW-DF2": 9.9, "RPBE": null, "ωB97M-V on a cluster": null}}, {"celsius": 200, "log10_per_second": {"r²SCAN+rVV10": 10.5, "HSE06-D3(BJ)": null, "rev-vdW-DF2": 10.5, "RPBE": null, "ωB97M-V on a cluster": null}}, {"celsius": 300, "log10_per_second": {"r²SCAN+rVV10": 10.9, "HSE06-D3(BJ)": null, "rev-vdW-DF2": 10.9, "RPBE": null, "ωB97M-V on a cluster": null}}, {"celsius": 400, "log10_per_second": {"r²SCAN+rVV10": 11.2, "HSE06-D3(BJ)": null, "rev-vdW-DF2": null, "RPBE": null, "ωB97M-V on a cluster": null}}]}]}, "notes": ["HSE06-D3(BJ)'s exact exchange is on VASP's coarser grid (PRECFOCK = Fast). "], "states": {"about": "All of these are r²SCAN+rVV10's, unless a key names another method. An atom's number is its place in the cell, and a bonded neighbour is any atom within about 1.3 times the sum of the covalent radii, which at a saddle can be a mere contact. Energies count from the surface before the step, with any arriving gas far away. An imaginary wavenumber is from DFT's curvature along a direction that the optimiser's model gave, so its size is roughly a lower limit. Stiff vibrations are the harmonic ones above 1300 cm⁻¹, of the atoms around the reacting bonds alone. A slab's gap and edges are those of the whole thin slab at its k-points, surface states and underside included, so they aren't the material's own. Where a molecule has no bound empty level, its LUMO is a state of its box. The dipole is the whole cell's, and is positive where its positive end is on top. Bader's charges are from VASP's smooth valence density, in basins that critic2 found, and in tests lay up to 0.23 e from those of our DFT code (about 6% of Si's, and 10% of H's). Bader's charges are left out where their basins were doubtful, and on a slab with covalent bonds between like atoms, where their signs can mislead. Hirshfeld's are on another scale, and are usually several times smaller. ", "in_order": [{"state": "the surface before the step", "is": "a minimum", "lengths_Å": {"H109–N124": 3.73, "O106–H109": 1.02, "Ti112–N124": 1.89}, "bonded_neighbours_Å": {"O106": "H109 1.02, Si82 1.61", "H109": "O106 1.02", "Ti112": "O98 1.87, N124 1.89, N133 2.00, C116 2.36, C117 2.37, C113 2.38, C115 2.38, C114 2.39", "N124": "C123 1.44, C125 1.46, Ti112 1.89"}, "hirshfeld_charges_e": {"O106": -0.28, "H109": 0.1, "N124": -0.24}, "gap_eV": {"r²SCAN+rVV10": 3.26, "HSE06-D3(BJ)": 4.34}, "band_edges_from_the_vacuum_eV": {"r²SCAN+rVV10": {"highest_filled": -5.41, "lowest_empty": -2.15}, "HSE06-D3(BJ)": {"highest_filled": -5.98, "lowest_empty": -1.63}}, "dipole_e_Å": 0.49}, {"state": "the arriving gas", "is": "a molecule of NH₃", "lengths_Å": {"N141–H142": 1.01}, "stiff_vibrations_per_cm": [1663, 1665, 3449, 3570, 3574], "bonded_neighbours_Å": {"N141": "H143 1.01, H142 1.01, H144 1.01", "H142": "N141 1.01"}, "bader_charges_e": {"N141": -1.23, "H142": 0.41}, "hirshfeld_charges_e": {"N141": -0.3, "H142": 0.1}, "homo_lumo_gap_eV": {"r²SCAN+rVV10": 6.21, "HSE06-D3(BJ)": 6.75}}, {"state": "the adsorbed complex", "is": "a minimum off the path, the lowest that was found with the gas whole, which may lie at another site", "energy_eV": -0.76, "lengths_Å": {"N141–H142": 1.01, "N141–H102": 1.64, "H143–O107": 2.26}, "bonded_neighbours_Å": {"H102": "O105 1.02", "O107": "H110 0.96, Si83 1.63", "N141": "H142 1.01, H144 1.02, H143 1.02", "H142": "N141 1.01", "H143": "N141 1.02"}, "bader_charges_e": {"H102": 0.67, "O107": -1.5, "N141": -1.28, "H142": 0.43, "H143": 0.48, "sum over the atoms from the gas": 0.08}, "hirshfeld_charges_e": {"H102": 0.1, "O107": -0.28, "N141": -0.2, "H142": 0.13, "H143": 0.1}, "gap_eV": {"r²SCAN+rVV10": 3.32, "HSE06-D3(BJ)": 4.39}, "dipole_e_Å": 0.62}, {"state": "the path's start", "is": "a minimum", "energy_eV": 0.0, "lengths_Å": {"Ti112–N141": 2.32, "H142–O106": 3.33, "H109–N124": 2.48, "N141–H142": 1.02, "O106–H109": 0.97, "Ti112–N124": 2.0}}, {"state": "saddle 1", "is": "a saddle", "energy_eV": 0.13, "lengths_Å": {"Ti112–N141": 2.29, "H142–O106": 2.85, "H109–N124": 1.39, "N141–H142": 1.02, "O106–H109": 1.16, "Ti112–N124": 2.14}, "angles_deg": {"H142–N141–Ti112": 109, "N124–Ti112–N141": 78, "N141–H142–O106": 125, "H109–O106–H142": 70, "O106–H109–N124": 164, "Ti112–N124–H109": 98}, "imaginary_wavenumber_per_cm": 715, "bonded_neighbours_Å": {"O106": "H109 1.16, Si82 1.60", "H109": "O106 1.16", "Ti112": "O98 1.89, N133 2.02, N124 2.14, N141 2.29, C116 2.35, C115 2.36, C114 2.40, C117 2.41, C113 2.44", "N124": "C125 1.47, C123 1.47, Ti112 2.14", "N141": "H143 1.01, H144 1.02, H142 1.02, Ti112 2.29", "H142": "N141 1.02"}, "hirshfeld_charges_e": {"O106": -0.31, "H109": 0.08, "N124": -0.2, "N141": -0.22, "H142": 0.1}, "gap_eV": {"r²SCAN+rVV10": 3.0, "HSE06-D3(BJ)": 4.02}, "dipole_e_Å": 0.87}, {"state": "intermediate 1", "is": "a minimum", "energy_eV": -0.21, "lengths_Å": {"Ti112–N141": 2.15, "H142–O106": 1.75, "H109–N124": 1.03, "N141–H142": 1.05, "O106–H109": 2.1, "Ti112–N124": 2.39}, "bonded_neighbours_Å": {"O106": "Si82 1.58", "H109": "N124 1.03", "Ti112": "O98 1.87, N133 1.97, N141 2.15, N124 2.39, C116 2.33, C115 2.36, C117 2.37, C114 2.39, C113 2.40", "N124": "H109 1.03, C125 1.47, C123 1.48, Ti112 2.39", "N141": "H144 1.01, H143 1.01, H142 1.05, Ti112 2.15", "H142": "N141 1.05"}, "hirshfeld_charges_e": {"O106": -0.4, "H109": 0.1, "N124": -0.12, "N141": -0.24, "H142": 0.08}, "gap_eV": {"r²SCAN+rVV10": 2.98, "HSE06-D3(BJ)": 4.04}, "dipole_e_Å": 1.3}, {"state": "saddle 2", "is": "a saddle", "energy_eV": -0.06, "lengths_Å": {"Ti112–N141": 2.05, "H142–O106": 1.16, "H109–N124": 1.02, "N141–H142": 1.34, "O106–H109": 2.58, "Ti112–N124": 2.5}, "angles_deg": {"H142–N141–Ti112": 104, "N124–Ti112–N141": 72, "N141–H142–O106": 176, "H109–O106–H142": 70, "O106–H109–N124": 124, "Ti112–N124–H109": 94}, "imaginary_wavenumber_per_cm": 472, "bonded_neighbours_Å": {"O106": "H142 1.16, Si82 1.59", "H109": "N124 1.02", "Ti112": "O98 1.87, N133 1.98, N141 2.05, N124 2.50, C116 2.36, C115 2.37, C117 2.38, C114 2.39, C113 2.40", "N124": "H109 1.02, C125 1.47, C123 1.47, Ti112 2.50", "N141": "H143 1.01, H144 1.02, H142 1.34, Ti112 2.05", "H142": "O106 1.16, N141 1.34"}, "hirshfeld_charges_e": {"O106": -0.35, "H109": 0.1, "N124": -0.12, "N141": -0.31, "H142": 0.07}, "gap_eV": {"r²SCAN+rVV10": 3.01, "HSE06-D3(BJ)": 4.09}, "dipole_e_Å": 1.1}, {"state": "the path's end", "is": "a minimum", "energy_eV": -0.12, "lengths_Å": {"Ti112–N141": 2.05, "H142–O106": 1.01, "H109–N124": 1.02, "N141–H142": 1.72, "O106–H109": 2.9, "Ti112–N124": 2.5}, "bonded_neighbours_Å": {"O106": "H142 1.01, Si82 1.61", "H109": "N124 1.02", "Ti112": "O98 1.88, N133 1.99, N141 2.05, N124 2.50, C116 2.37, C115 2.38, C117 2.39, C114 2.40, C113 2.41", "N124": "H109 1.02, C125 1.47, C123 1.47, Ti112 2.50", "N141": "H143 1.02, H144 1.02, Ti112 2.05", "H142": "O106 1.01"}, "hirshfeld_charges_e": {"O106": -0.31, "H109": 0.11, "N124": -0.12, "N141": -0.35, "H142": 0.09}, "gap_eV": {"r²SCAN+rVV10": 2.98, "HSE06-D3(BJ)": 4.07}, "dipole_e_Å": 1.09}, {"state": "the surface after the step", "is": "a minimum", "lengths_Å": {"Ti112–N141": 1.97, "H142–O106": 1.01, "N141–H142": 1.69}, "stiff_vibrations_per_cm": [1528, 2825, 3433, 3523], "bonded_neighbours_Å": {"O106": "H142 1.01, Si82 1.61", "Ti112": "O98 1.83, N133 1.93, N141 1.97, C113 2.36, C114 2.36, C115 2.37, C116 2.38, C117 2.39", "N141": "H143 1.02, H144 1.02, Ti112 1.97", "H142": "O106 1.01"}, "hirshfeld_charges_e": {"O106": -0.3, "N141": -0.35, "H142": 0.1}, "gap_eV": {"r²SCAN+rVV10": 3.34, "HSE06-D3(BJ)": 4.46}, "band_edges_from_the_vacuum_eV": {"r²SCAN+rVV10": {"highest_filled": -5.86, "lowest_empty": -2.51}, "HSE06-D3(BJ)": {"highest_filled": -6.44, "lowest_empty": -1.98}}, "dipole_e_Å": 0.75}, {"state": "the leaving gas", "is": "a molecule of C₂H₇N", "lengths_Å": {"H109–N124": 1.01}, "bonded_neighbours_Å": {"H109": "N124 1.01", "N124": "H109 1.01, C125 1.45, C123 1.45"}, "bader_charges_e": {"H109": 0.39, "N124": -1.14}, "hirshfeld_charges_e": {"H109": 0.1, "N124": -0.17}, "homo_lumo_gap_eV": {"r²SCAN+rVV10": 5.13, "HSE06-D3(BJ)": 5.61}}]}, "structures": {"about": "Positions in Å of the reacting groups and the atoms that hold them, with the vacuum along +z. The slab is periodic in its plane, so two bonded atoms may be printed a cell apart. The minima and saddles are r²SCAN+rVV10's.", "the path's start": "Si82 3.32 2.78 12.80; O106 2.77 2.23 14.24; H109 3.24 1.64 14.84; Ti112 3.46 -1.43 15.83; C123 1.44 0.77 16.85; N124 2.77 0.18 16.78; C125 3.44 0.52 18.03; H126 0.93 0.79 15.89; H127 1.52 1.81 17.18; H128 0.79 0.25 17.57; H129 3.49 1.61 18.17; H130 4.45 0.12 18.07; H131 2.88 0.11 18.90; N141 1.25 -1.43 15.11; H142 1.11 -0.65 14.48; H143 0.51 -1.39 15.80; H144 1.08 -2.26 14.55", "saddle 1": "Si82 3.27 2.74 12.87; O106 2.71 2.15 14.25; H109 2.90 1.59 15.24; Ti112 3.50 -1.01 15.72; C123 1.34 1.17 16.70; N124 2.76 0.87 16.43; C125 3.48 1.43 17.57; H126 0.71 1.08 15.83; H127 1.25 2.22 17.04; H128 0.94 0.54 17.51; H129 3.39 2.53 17.59; H130 4.54 1.17 17.56; H131 3.06 1.06 18.51; N141 1.33 -1.02 14.97; H142 1.22 -0.28 14.28; H143 0.56 -0.95 15.62; H144 1.20 -1.89 14.46", "saddle 2": "Si82 3.32 2.74 12.85; O106 3.02 2.15 14.30; H109 3.53 1.40 16.73; Ti112 3.35 -1.15 15.68; C123 1.66 1.41 17.44; N124 2.96 0.75 17.26; C125 3.59 0.55 18.57; H126 1.35 1.90 16.52; H127 1.72 2.18 18.22; H128 0.90 0.68 17.74; H129 3.70 1.49 19.11; H130 4.56 0.08 18.45; H131 2.96 -0.11 19.17; N141 1.86 0.01 14.89; H142 2.48 1.14 14.54; H143 1.05 0.22 15.45; H144 1.51 -0.38 14.02", "the path's end": "Si82 3.38 2.75 12.84; O106 3.22 2.17 14.33; H109 3.48 1.11 17.01; Ti112 3.24 -1.28 15.68; C123 1.61 1.09 17.73; N124 2.89 0.42 17.48; C125 3.52 0.08 18.75; H126 1.27 1.61 16.84; H127 1.70 1.82 18.55; H128 0.85 0.35 18.03; H129 3.66 0.96 19.39; H130 4.49 -0.39 18.58; H131 2.89 -0.63 19.29; N141 1.76 -0.02 15.02; H142 2.64 1.38 14.53; H143 0.96 0.01 15.64; H144 1.42 -0.41 14.15"}, "notes_on_the_results": {"doubts": ["The path's start lies 0.75 eV above the adsorbed complex. No path up to it was converged, so a higher saddle may lie there. Or a much easier way may start from that complex."]}, "run_times": ["search for the lowest product with the learned potential PET-MAD and D3(BJ), 2 runs (144 to 150 atoms): 918 to 1,129 s each on 16 vCPUs (AMD EPYC).", "first guesses at the step's saddles with the learned potential PET-MAD and D3(BJ), 2 runs (144 to 150 atoms): 886 to 933 s each on 16 vCPUs (AMD EPYC).", "relaxations with a learned potential, and not DFT, 3 runs (134 to 144 atoms): 33 to 52 s each on one shared H100.", "checks of the proposed structures with the learned potential PET-MAD and D3(BJ), 3 runs (144 to 150 atoms): 137 to 738 s each on 8 vCPUs (AMD EPYC).", "search for the step's paths with the learned potential PET-MAD and D3(BJ) (144 atoms): 7,269 s on 16 vCPUs (AMD EPYC).", "searches for saddles and their ends with a learned potential, and not DFT, 3 runs (144 atoms): 34 to 406 s each on one shared H100.", "single points of a molecule or a capped cluster in HSE06-D3(BJ), ωB97M-V, r²SCAN+rVV10, in a triple-zeta basis, in PySCF, 7 runs (25 to 35 atoms): 223 to 412 s each on 16 vCPUs (AMD EPYC).", "single points of a molecule or a capped cluster in HSE06-D3(BJ), ωB97M-V, r²SCAN+rVV10, in a triple-zeta basis, in PySCF, 2 runs (4 to 10 atoms): 7 to 36 s each on 8 vCPUs (AMD EPYC, Intel Xeon)."]}